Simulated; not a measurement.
{"formula": "MgCu4P3", "space_group": "P4/mmm", "property": "optical response and colour of a metal", "method": {"name": "r²SCAN", "program": "dft", "known_error": "In our tests on 21 metals, its reflectance near 633 nm missed the measured one by 4 percentage points in the median, but by 19 to 28 in copper, TiN and AuAl₂, and in an earlier test by 38 in VN."}, "notes": ["The spectrum is that of independent particles, without local fields or spin–orbit coupling. The free electrons' damping isn't calculated, but taken as 0.1 eV. The transitions between bands are smeared by 0.1 eV, and their lifetimes, which would smooth peaks and dips, are left out.", "A reflectance is a flat surface's at normal incidence, and the colour is that of its mirror reflection in daylight. They and ε are means over polarisations. The film is free-standing and has that mean ε, and the sunlight is AM1.5G. The sphere is far smaller than the wavelength, and a value for a range is a mean over photon energy.", "r²SCAN puts the filled d bands of Cu too high, so any transitions from them begin too low, in a true metal by some tenths of an eV.", "The lowest plasmon is taken as the first energy at which ε₁ rises through zero with an ε₂ under 2, or under 5 if that zero is sharp. The strongest peak of energy loss can lie far higher. Over 8 eV ε₁ often grazes zero, so the plasmon can be many eV wide, and another zero could have counted. Its energy hasn't been tested against measurement."], "values": {"unscreened_plasma_energy_of_free_electrons_eV": 3.94, "least_unscreened_plasma_energy_over_polarisations_eV": 3.77, "polarisation_of_plasmon_and_onset": "none, as they are those of the mean ε", "lowest_plasmon_eV": 18.48, "interband_onset_eV": null, "reflectance_percent": {"450 nm": 41, "550 nm": 38, "633 nm": 35, "650 nm": 36}, "permittivity_at_633_nm": {"ε1": 8.9, "ε2": 12}, "interband_ε2": {"0.5 eV": 35, "0.75 eV": 22, "1 eV": 7.0, "1.25 eV": 6.5, "1.5 eV": 5.2, "2 eV": 11, "3 eV": 14, "5 eV": 11}, "colour_CIELAB": {"L*": 68, "a*": -2, "b*": -4, "C*": 5}, "sunlight_absorbed_by_an_opaque_piece_percent": 56, "daylight_through_a_10_nm_film_percent": 35, "width_of_hyperbolic_range_eV": 0.0, "absorption_of_a_small_sphere_in_water_um2_per_um3": {"400 to 700 nm": 8.9, "700 to 1350 nm": 10}, "mean_interband_ε2_from_800_to_2500_nm": 13}, "structure": {"cell": {"a": 3.865, "c": 7.556}, "sites": [["Mg", "1a", 0, 0, 0], ["Cu", "4i", 0, 0.5, 0.31], ["P", "1b", 0, 0, 0.5], ["P", "2h", 0.5, 0.5, 0.1458]], "relaxed_in": "r²SCAN", "starting_structure": "a calculated one from the Alexandria database"}, "ground_state": {"method": "r²SCAN", "program": "dft", "energy_above_hull_meV_per_atom": 77, "magnetic_order": "none"}, "notes_on_the_results": {"notes": ["The free electrons' plasma energy is 3.94 eV (4.0 across c and 3.8 along c). The mean ε₁ first rises through zero at 1.22 eV, but with an ε₂ of 7.4 that is too damped to count as a plasmon. The lowest zero that is sharp, or has little loss, is the plasmon at 18.48 eV.", "Up to 8 eV, the mean ε₂ of the transitions between bands has a local peak of 19 at 3.2 eV. It is already over 1 at 0.3 eV, the lowest energy that is looked at, so no onset is given. A clear window, in which it stays under 1 just above the plasmon, is looked for only where the plasmon lies under 5 eV.", "At 633 nm, by axis, ε is 6.3 + 5.5i across c and 14 + 25i along c. Depending on the polarisation, it reflects 27% across c and 53% along c, a contrast of 26 points.", "Between 0.5 and 5 eV, a small sphere of it in water absorbs with its most prominent peak at 1.12 eV, where its cross-section for each volume is 16 μm² per μm³ and ε is −3.1 + 7.5i for the polarisation that absorbs most. By 5 eV that cross-section has risen further, to 48. The sphere's plasmon needs ε₁ near −3.5 and a small ε₂.", "From 3.49 eV to 4.10 eV, ε₁ is negative for one polarisation and positive for another, and that is the widest of several such stretches. But to count as hyperbolic it has to be larger in size than ε₂ in both, and no such range is 0.05 eV wide. Within that stretch it comes nearest at 3.72 eV, where ε is 5.8 + 14i across c and −2.1 + 14i along c."]}, "run_times": {"this_property": ["r²SCAN single point with independent-particle optics (8 atoms, 512 k-points, 88 bands, k·p interpolation between the k-points): 42 s on 4 vCPUs (AMD EPYC)."]}}